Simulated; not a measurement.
{"formula": "CrNbO4", "space_group": "C2/m", "property": "relaxed structure and formation energy", "method": {"name": "r²SCAN+U (U = 1 eV on Cr)", "program": "dft", "known_error": "On oxides and halides with a U in our tests, it missed measured formation enthalpies by 0.03 eV per atom and volumes by 1% on average. Its competing phases and elements may have used any of our builds. Put on one zero, their energies agreed within 0.13 meV per atom in nine of ten, but about one magnetic run in fifty ended in another state."}, "notes": ["A learned potential took the relaxation's first steps, and DFT finished it. No distortion of lower symmetry was looked for, except any that an order of spins or orbitals brings, so the crystal may be unstable against one.", "The hull is built from a list of measured and predicted phases of these elements, in the same method. Most of those were relaxed by a learned potential and then loosely by DFT, which in a few left the potential's cell as it was.", "The energies of the metals with a U, and of O₂, F₂ and Cl₂, each have a shift that is fitted to measured formation enthalpies.", "A label such as Cr1 counts that element's sites, in the structure's order.", "The formation energy is relative to Cr's fitted energy, bcc Nb and O₂'s fitted energy.", "The relaxed crystal is itself among the listed phases, one from the Materials Project.", "Its gap is called direct or indirect in the zone of the magnetic cell, which is twice as large as the crystal's primitive cell and folds its bands.", "In our tests on oxides, the gap in r²SCAN with a U missed measured ones by 0.5 eV on average, and was about as often too wide as too narrow.", "r²SCAN+U can choose the wrong magnetic order, or give one to a crystal that really has none."], "structure": {"cell": {"a": 9.571, "b": 8.759, "c": 7.747, "beta": 113.84}, "sites": [["Cr", "4g", 0, 0.1824, 0], ["Cr", "4i", 0.1821, 0, 0.3417], ["Nb", "4h", 0, 0.2226, 0.5], ["Nb", "4i", 0.2233, 0, 0.8585], ["O", "4i", 0.1473, 0, 0.0693], ["O", "4i", 0.1536, 0, 0.58], ["O", "8j", 0.0025, 0.15, 0.2547], ["O", "8j", 0.1536, 0.3371, 0.0747], ["O", "8j", 0.1627, 0.3462, 0.5843]], "relaxed_in": "r²SCAN+U (U = 1 eV on Cr)", "before_relaxation": {"source": "a calculated one from the Alexandria database", "space_group": "C2/m", "cell": {"a": 9.744, "b": 8.926, "c": 7.863, "beta": 113.64}, "sites": [["Cr", "4g", 0, 0.1827, 0], ["Cr", "4i", 0.1832, 0, 0.3437], ["Nb", "4h", 0, 0.2218, 0.5], ["Nb", "4i", 0.2231, 0, 0.8586], ["O", "4i", 0.1461, 0, 0.0691], ["O", "4i", 0.1532, 0, 0.581], ["O", "8j", 0.005, 0.1492, 0.2561], ["O", "8j", 0.1544, 0.338, 0.0742], ["O", "8j", 0.1615, 0.3455, 0.5845]]}}, "values": {"formation_energy_eV_per_atom": -2.716, "energy_above_hull_meV_per_atom": 39, "band_gap_eV": 2.97, "gap_is_direct": false, "least_direct_gap_eV": 3.1, "density_g_per_cm3": 4.67, "volume_Å3_per_atom": 12.37, "magnetic_order": "antiferromagnetic", "kind_of_order_is_decided_in_this_method": true, "net_moment_μB_per_formula_unit": 0.0, "dimensions_of_bonding": 3, "is_polar": false, "nearest_neighbours_Å": {"Nb–O": 1.79, "Cr–O": 1.91}, "neighbours": {"Cr1 and Cr2": "6 O at 1.91 to 2.05 Å [CrO₆ octahedron, angles 78 to 96°]", "Nb1": "6 O (2 at 1.79, 2 at 2.01 and 2 at 2.37 Å, the nearest two 106° apart) [NbO₆ octahedron, uneven bonds, angles 69 to 106°]", "Nb2": "6 O (4 at 1.79 to 2.04 and 2 at 2.37 Å) [NbO₆ octahedron, uneven bonds, angles 67 to 106°]", "O1": "3 Cr (1 at 2.00 and 2 at 2.05 Å) and 1 Nb at 2.04 Å", "O2": "1 Cr at 1.97 Å and 3 Nb (1 at 1.98 and 2 at 2.37 Å)", "O3": "2 Cr at 1.98 and 2.05 Å and 2 Nb at 2.01 and 2.37 Å", "O4 and O5": "1 Nb at 1.79 Å and 1 Cr at 1.91 Å (Nb–O–Cr 172°)"}, "shortest_distances_of_other_pairs_Å": {"Cr–Cr": 2.98, "Cr–Nb": 3.17, "Nb–Nb": 3.36}, "lowest_mixture_of_other_formulas": [{"formula": "Nb2O5", "space_group": "C2/c", "share_of_atoms": 0.583, "formation_energy_eV_per_atom": -2.995, "structure_is_from": "the Materials Project"}, {"formula": "Cr2O3", "space_group": "R-3c", "share_of_atoms": 0.417, "formation_energy_eV_per_atom": -2.375, "structure_is_from": "the Materials Project"}], "energy_above_that_mixture_meV_per_atom": 20}, "measured": ["Measured on CrNbO4 (alloy, P42/mnm): band gap 2.39 eV (UV-vis diffuse reflectance)."], "notes_on_the_results": {"notes": ["Through its 6 O, Cr1 shares edges with 3 Cr and 2 Nb, and corners with 4 Nb. Through its 6 O, Cr2 shares edges with 2 Cr and 3 Nb, and corners with 4 Nb. Through its 6 O, Nb1 shares edges with 2 Cr and 3 Nb, and corners with 4 Cr. Through its 6 O, Nb2 shares edges with 3 Cr and 2 Nb, and corners with 4 Cr.", "The crystal lies 39 meV per atom above another structure of this formula, one from Alexandria in space group C2/m too but with its atoms arranged differently. That structure has a formation energy of −2.755 eV per atom and 12.5 Å³ per atom, and is listed with 12 atoms in its primitive cell. On its own mesh of k-points, that structure's gap is 2.2 eV in r²SCAN+U (a full calculation may find another magnetic order, and a gap that differs by about 1 eV).", "Occupations of the d shells' natural orbitals, out of 1 for each spin, with U = 1 eV on Cr: Cr1, majority 0.97 × 3, 0.30, 0.29 and minority 0.24, 0.23, 0.09 × 3; Cr2, majority 0.97 × 3, 0.30, 0.29 and minority 0.24, 0.23, 0.10, 0.09 × 2."]}, "run_times": {"relaxation_and_ground_state": ["The learned potential PET-OMat, first guess at the structure, which DFT may not use (24 atoms): 8 s on 4 vCPUs (AMD EPYC).", "r²SCAN+U single point, 20 runs (spin-polarised): from 7 s (48 atoms, 12 k-points, light settings) to 33 s (48 atoms, 72 k-points) on 16 vCPUs, summing to 5.4 min.", "r²SCAN+U single point, 10 runs (24 atoms, light settings): from 15 s (36 k-points, spin-polarised) to 27 s (18 k-points, spin-polarised) on 4 vCPUs (Intel Xeon), summing to 3.2 min.", "r²SCAN+U relaxation, 3 runs (spin-polarised): from 15 s (24 atoms, 36 k-points, 6 steps) to 28 s (48 atoms, 18 k-points, 5 steps) on 16 vCPUs (Intel Xeon), summing to 62 s.", "r²SCAN+U single point with band energies, 3 runs (48 atoms, 72 k-points, spin-polarised): from 1.7 min (bands at 30 k-points) to 7.0 min (bands at 62 k-points) on 16 vCPUs (Intel Xeon), summing to 12 min.", "Together these used 5.0 vCPU-hours."]}}